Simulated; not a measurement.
{"material": "amorphous SiO₂/largely crystalline HfO₂ with an oxide layer of 75% Nb and 25% Al", "family": "dipole layers between amorphous silica and largely crystalline hafnia", "design": {"dopant": "Nb", "codopant": "Al", "share": 25}, "added_cations_1e14_per_cm2": {"Al": 1.81, "Nb": 5.44}, "method": "Learned potentials made this structure. NEP89 quenched the two films, and PET-MAD relaxed them, and then, with every mass set to 25 u, melted the middle of the stack at 5000 K, held it at 3200 K for 4.5 ps, cooled it to 1400 K in 9 ps and then to 100 K, and relaxed it. r²SCAN at 500 eV (PAW, Γ point, dipole correction) then relaxed it for up to 12 steps, towards 0.12 eV/Å. Atoms tagged 0 stayed where the potentials put them, and those tagged 2 moved as one body. The undoped stacks' and crystalline oxides' values were calculated beforehand in the DFT code, with the same PAW files. A threshold shift is the vacuum step of a blank, which is the same stack with a layer of HfO₂, less this stack's.", "check_against_measurements": "This method missed its check: for six elements, differences between mean shifts were 0.32 V off, where 0.25 was allowed and predicting no change gives 0.44. That supports a large change's direction, and not its size. The other quantities are unchecked. Measured with Al alone, in other stacks: +40 mV for each 10¹⁴/cm² (Suarez-Segovia et al., IEEE Electron Device Letters), and +0.12 V for 0.56 nm of its oxide (Zheng et al., IEEE Transactions on Electron Devices, 2022). No measured shift was compared for Nb.", "limits": "There is no silicon channel, gate metal or fixed charge, and the layer was put at the interface by hand. The potentials have no explicit long-range electrostatics. PET-MAD's energies favour large dipoles more than r²SCAN's do, so it probably exaggerates differences between layers. The slab's free faces can set its gap. The melt's height is fixed by an assumed volume for each oxide, which the added thickness mostly repeats.", "note": "This is one small glass. Its step scatters from glass to glass by 0.6 to 1.2 V, depending on the layer, so only the mean of many is a prediction. A state's shares are as the DFT code divides it among the atoms, and another division would give other shares.", "zero_of_the_shifts": "The blank only adds HfO₂ to HfO₂, which should shift nothing, yet its vacuum step lies 0.26 ± 0.05 V from that of the stack with no layer, for an unknown cause. So the zero of these shifts is unsure by about that much, and those from the blank were mostly more negative than the measured ones. This layer's mean shift is negative from the blank and positive from the stack with no layer, so the calculation doesn't show which way it moves a threshold.", "threshold_shift_of_all_cells_V": {"mean": -0.023, "standard_error": 0.067, "cells": 127, "mean_from_the_stack_with_no_layer": 0.238}, "r2SCAN": {"vacuum_step_hafnia_less_silica_eV": 0.315, "slab_gap_eV": 3.24, "highest_filled_state_shares": {"O": 0.95, "Si": 0.0, "Hf": 0.05, "Al": 0.0, "Nb": 0.0}, "lowest_empty_state_shares": {"O": 0.31, "Si": 0.01, "Hf": 0.01, "Al": 0.0, "Nb": 0.68}, "threshold_shift_V": -1.908, "largest_force_left_eV_per_angstrom": 0.114, "dopants": {"Al": {"effective_coordination_number": 4.89, "oxygen_bond_angstrom": 1.836, "share_of_its_oxygens_on_Si": 0.4, "share_of_its_oxygens_on_Hf": 0.3}, "Nb": {"effective_coordination_number": 4.54, "oxygen_bond_angstrom": 1.907, "share_of_its_oxygens_on_Si": 0.3, "share_of_its_oxygens_on_Hf": 0.35}}, "Si_O_Si_bridges": 42, "oxygens_on_one_Si": 11, "O_O_bonds": 0}, "structure_from_the_learned_potentials": {"cell_angstrom": [10.5, 10.5, 29.0], "elements": "O O O Si O Si O Si O O O Si Si O Si O Si O O Si O O O Si Si O O O Si Si O Si O Si O Si O Si O Si O O Si O Si O O O O Si O O O O O O O O O O Si O Si O Si O O O O O Si O O O O O Hf O Hf Hf Hf Hf O O O O Hf O O Hf O O Hf O O Hf O O Hf O O O Hf O O O O Hf O Hf Hf O O O Hf O Hf O Hf O Hf O O Hf O O O O O O O O O O Hf Hf O Hf O Hf O O Hf O Al Nb Al O O O Nb Nb O O O Nb O O O O Nb O O O O O O O Nb O", "tags": "00010110010111000001011011011100011010101001101101001010110000110101000111112111221121212222221222112111212122122211121211122221211211212212211211111111111111111111111111", "positions_angstrom": [[5.747, 2.725, 7.402], [1.735, 3.892, 5.434], [0.318, 4.396, 7.58], [6.132, 3.214, 8.926], [6.294, 5.914, 7.262], [4.55, 4.87, 11.037], [8.614, 5.458, 11.99], [0.259, 4.372, 5.953], [9.318, 0.576, 5.172], [7.098, 7.724, 11.816], [5.131, 6.697, 5.166], [0.528, 9.512, 11.751], [10.401, 5.538, 8.61], [10.396, 3.282, 11.678], [8.843, 1.992, 5.832], [10.344, 5.91, 5.55], [7.461, 5.685, 8.364], [9.013, 8.357, 5.812], [1.593, 8.544, 7.536], [6.046, 8.891, 11.358], [6.5, 4.325, 5.211], [5.345, 8.693, 9.874], [0.581, 0.674, 11.764], [5.953, 2.95, 5.813], [1.31, 8.327, 9.119], [5.028, 8.926, 12.618], [3.918, 0.04, 8.399], [9.976, 9.36, 13.033], [2.473, 7.9, 14.995], [4.142, 8.909, 8.819], [9.634, 3.344, 5.342], [9.035, 6.769, 6.014], [1.346, 0.962, 8.204], [10.068, 4.872, 11.489], [3.46, 6.028, 11.07], [6.416, 5.857, 5.633], [0.269, 9.127, 10.086], [2.049, 9.017, 6.053], [6.522, 2.029, 9.935], [10.226, 0.905, 8.235], [7.421, 6.47, 9.729], [4.352, 7.884, 7.505], [3.193, 3.701, 6.162], [0.781, 6.775, 8.953], [7.32, 6.205, 11.354], [0.735, 9.336, 5.196], [2.822, 8.447, 9.647], [3.573, 9.161, 15.005], [9.304, 1.963, 7.401], [6.959, 1.304, 11.347], [8.743, 6.346, 7.586], [9.842, 10.011, 7.508], [0.769, 5.809, 11.886], [4.4, 3.028, 5.249], [6.912, 10.222, 11.136], [3.531, 5.275, 6.643], [4.959, 4.173, 9.568], [6.01, 5.317, 11.641], [7.236, 1.981, 5.497], [2.794, 10.474, 6.161], [9.833, 9.723, 5.908], [7.792, 6.409, 5.058], [9.962, 1.759, 11.271], [8.447, 1.672, 11.847], [3.943, 6.858, 6.269], [9.79, 1.372, 9.702], [7.516, 4.09, 8.681], [0.437, 10.494, 18.226], [2.828, 7.73, 5.456], [3.059, 2.506, 7.284], [2.815, 0.906, 7.514], [5.887, 1.723, 12.479], [0.415, 2.728, 18.409], [0.459, 5.212, 18.208], [0.52, 8.004, 18.316], [5.871, 9.432, 16.436], [0.46, 5.637, 23.511], [5.63, 5.566, 20.119], [9.242, 4.08, 18.532], [0.397, 1.335, 19.814], [2.211, 8.302, 22.406], [7.459, 5.638, 23.511], [2.286, 3.096, 16.545], [5.569, 6.945, 15.146], [7.461, 6.89, 21.928], [5.763, 2.746, 20.319], [9.21, 8.301, 22.409], [4.0, 2.937, 18.491], [7.458, 4.166, 22.123], [5.707, 3.05, 22.413], [0.459, 9.416, 22.124], [9.208, 4.49, 23.938], [7.461, 0.385, 23.517], [7.458, 1.639, 21.936], [5.57, 0.312, 19.592], [0.46, 0.384, 23.518], [5.714, 9.738, 23.939], [2.21, 4.488, 23.941], [2.083, 3.95, 18.514], [2.159, 2.781, 20.262], [7.462, 9.419, 22.12], [5.75, 8.06, 20.255], [7.528, 6.64, 19.856], [7.489, 5.229, 18.427], [5.704, 1.682, 23.89], [5.835, 4.317, 16.614], [2.208, 6.93, 23.879], [0.503, 6.602, 19.778], [5.709, 6.933, 23.881], [3.958, 5.638, 23.509], [5.722, 4.134, 18.722], [3.956, 4.164, 22.121], [9.208, 9.736, 23.942], [9.211, 1.68, 23.89], [2.114, 9.305, 18.576], [9.032, 9.19, 16.293], [5.887, 9.188, 18.414], [2.207, 1.678, 23.892], [9.273, 9.24, 18.479], [5.707, 4.492, 23.935], [3.917, 1.496, 19.843], [9.294, 5.502, 20.084], [3.165, 0.412, 17.517], [2.207, 3.047, 22.416], [0.459, 6.889, 21.926], [3.96, 6.89, 21.926], [2.212, 9.736, 23.936], [7.516, 7.985, 18.344], [9.212, 6.931, 23.883], [9.148, 0.212, 19.998], [2.22, 8.046, 20.264], [0.459, 1.638, 21.934], [2.326, 5.519, 19.884], [3.982, 8.344, 18.384], [9.208, 3.05, 22.415], [3.976, 6.778, 19.773], [3.956, 1.639, 21.934], [5.712, 8.302, 22.407], [9.249, 8.027, 20.236], [3.962, 0.385, 23.517], [3.964, 9.418, 22.123], [9.116, 2.754, 20.21], [7.458, 1.386, 19.711], [0.46, 4.164, 22.124], [2.217, 6.81, 12.126], [7.261, 3.173, 15.987], [7.52, 10.396, 16.011], [9.75, 4.883, 9.853], [1.74, 8.53, 12.031], [8.934, 3.765, 16.45], [10.155, 9.949, 14.873], [4.967, 2.978, 13.574], [4.057, 4.482, 14.672], [4.126, 5.473, 17.988], [2.756, 6.909, 13.767], [2.674, 1.412, 15.997], [4.09, 3.67, 12.056], [6.631, 1.476, 15.964], [1.042, 8.545, 15.294], [2.93, 6.884, 16.231], [5.429, 8.776, 14.54], [7.335, 2.758, 18.23], [6.626, 3.634, 14.206], [3.976, 1.75, 14.613], [8.973, 0.831, 15.103], [1.172, 0.703, 15.192], [2.272, 0.236, 20.004], [6.992, 9.68, 14.346], [4.402, 5.698, 15.973], [7.621, 0.044, 18.012]]}, "structure_after_r2SCAN": {"cell_angstrom": [10.5, 10.5, 29.0], "elements": "O O O Si O Si O Si O O O Si Si O Si O Si O O Si O O O Si Si O O O Si Si O Si O Si O Si O Si O Si O O Si O Si O O O O Si O O O O O O O O O O Si O Si O Si O O O O O Si O O O O O Hf O Hf Hf Hf Hf O O O O Hf O O Hf O O Hf O O Hf O O Hf O O O Hf O O O O Hf O Hf Hf O O O Hf O Hf O Hf O Hf O O Hf O O O O O O O O O O Hf Hf O Hf O Hf O O Hf O Al Nb Al O O O Nb Nb O O O Nb O O O O Nb O O O O O O O Nb O", "tags": "00010110010111000001011011011100011010101001101101001010110000110101000111112111221121212222221222112111212122122211121211122221211211212212211211111111111111111111111111", "positions_angstrom": [[5.747, 2.725, 7.402], [1.735, 3.892, 5.434], [0.318, 4.396, 7.58], [6.168, 3.164, 8.916], [6.294, 5.914, 7.262], [4.502, 4.733, 10.974], [8.547, 5.334, 11.971], [0.259, 4.372, 5.953], [9.318, 0.576, 5.172], [6.996, 7.604, 11.851], [5.131, 6.697, 5.166], [0.456, 9.348, 11.693], [10.437, 5.498, 8.654], [10.337, 3.159, 11.69], [8.843, 1.992, 5.832], [10.344, 5.91, 5.55], [7.461, 5.685, 8.364], [9.013, 8.357, 5.812], [1.593, 8.544, 7.536], [6.027, 8.816, 11.32], [6.5, 4.325, 5.211], [5.357, 8.617, 9.822], [0.514, 0.514, 11.778], [5.953, 2.95, 5.813], [1.328, 8.289, 9.112], [4.935, 8.914, 12.499], [3.918, 0.04, 8.399], [9.851, 9.09, 12.873], [2.448, 7.613, 14.867], [4.148, 8.909, 8.81], [9.634, 3.344, 5.342], [9.035, 6.769, 6.014], [1.346, 0.962, 8.204], [10.012, 4.748, 11.507], [3.391, 5.873, 10.934], [6.416, 5.857, 5.633], [0.224, 9.06, 10.016], [2.049, 9.017, 6.053], [6.606, 1.948, 9.859], [10.226, 0.905, 8.235], [7.423, 6.439, 9.743], [4.352, 7.884, 7.505], [3.193, 3.701, 6.162], [0.85, 6.716, 8.961], [7.26, 6.106, 11.354], [0.735, 9.336, 5.196], [2.829, 8.459, 9.638], [3.506, 8.898, 14.937], [9.304, 1.963, 7.401], [6.951, 1.151, 11.258], [8.743, 6.346, 7.586], [9.842, 10.011, 7.508], [0.722, 5.667, 11.902], [4.4, 3.028, 5.249], [6.989, 10.071, 11.007], [3.531, 5.275, 6.643], [4.959, 4.078, 9.515], [5.944, 5.215, 11.592], [7.236, 1.981, 5.497], [2.794, 10.474, 6.161], [9.833, 9.723, 5.908], [7.792, 6.409, 5.058], [9.922, 1.63, 11.298], [8.402, 1.536, 11.846], [3.943, 6.858, 6.269], [9.781, 1.309, 9.71], [7.516, 4.09, 8.681], [0.377, 10.125, 18.01], [2.828, 7.73, 5.456], [3.059, 2.506, 7.284], [2.815, 0.906, 7.514], [5.771, 1.464, 12.289], [0.348, 2.353, 18.187], [0.403, 4.844, 17.974], [0.463, 7.64, 18.102], [5.791, 9.113, 16.252], [0.403, 5.264, 23.285], [5.574, 5.202, 19.909], [9.193, 3.726, 18.302], [0.336, 0.961, 19.598], [2.154, 7.928, 22.18], [7.402, 5.264, 23.285], [2.229, 2.691, 16.332], [5.5, 6.64, 14.927], [7.404, 6.516, 21.701], [5.714, 2.388, 20.084], [9.152, 7.927, 22.183], [3.938, 2.605, 18.278], [7.401, 3.792, 21.897], [5.649, 2.677, 22.187], [0.402, 9.043, 21.897], [9.151, 4.116, 23.712], [7.404, 0.012, 23.291], [7.4, 1.266, 21.709], [5.51, -0.042, 19.393], [0.402, 0.011, 23.291], [5.657, 9.365, 23.712], [2.152, 4.114, 23.715], [2.006, 3.562, 18.285], [2.094, 2.403, 20.028], [7.405, 9.045, 21.894], [5.692, 7.697, 20.033], [7.472, 6.271, 19.639], [7.435, 4.864, 18.212], [5.647, 1.308, 23.664], [5.784, 3.987, 16.389], [2.15, 6.556, 23.653], [0.457, 6.228, 19.552], [5.652, 6.559, 23.655], [3.901, 5.264, 23.283], [5.664, 3.784, 18.503], [3.899, 3.791, 21.895], [9.15, 9.363, 23.715], [9.154, 1.306, 23.664], [2.058, 8.94, 18.38], [8.955, 8.803, 16.119], [5.819, 8.835, 18.237], [2.15, 1.304, 23.666], [9.213, 8.871, 18.291], [5.65, 4.118, 23.709], [3.85, 1.139, 19.614], [9.245, 5.134, 19.854], [3.118, 0.082, 17.358], [2.15, 2.674, 22.19], [0.402, 6.516, 21.7], [3.902, 6.517, 21.7], [2.155, 9.362, 23.71], [7.448, 7.632, 18.138], [9.155, 6.557, 23.657], [9.083, -0.153, 19.788], [2.158, 7.667, 20.04], [0.402, 1.264, 21.708], [2.282, 5.143, 19.633], [3.925, 7.995, 18.178], [9.15, 2.676, 22.189], [3.92, 6.415, 19.562], [3.899, 1.265, 21.708], [5.655, 7.928, 22.181], [9.194, 7.654, 20.016], [3.904, 0.011, 23.29], [3.907, 9.044, 21.897], [9.04, 2.39, 19.969], [7.398, 1.043, 19.495], [0.402, 3.791, 21.898], [2.185, 6.643, 12.024], [7.206, 2.806, 15.804], [7.45, 10.059, 15.858], [9.758, 4.817, 9.858], [1.668, 8.347, 11.931], [8.881, 3.406, 16.225], [10.063, 9.595, 14.751], [4.854, 2.692, 13.434], [3.939, 4.149, 14.528], [4.121, 5.164, 17.768], [2.853, 6.701, 13.606], [2.615, 1.01, 15.798], [4.034, 3.492, 11.92], [6.537, 1.121, 15.717], [0.968, 8.172, 15.089], [2.86, 6.55, 16.072], [5.365, 8.494, 14.398], [7.254, 2.392, 17.969], [6.517, 3.312, 14.019], [3.887, 1.389, 14.404], [8.922, 0.506, 15.021], [1.092, 0.312, 15.019], [2.21, -0.138, 19.805], [6.977, 9.311, 14.2], [4.359, 5.389, 15.786], [7.556, -0.306, 17.804]]}, "run_times": ["melt and quench of 2 cells with the learned potential PET-MAD, 64 runs (170 atoms): 2,141 to 6,332 s each on 4 vCPUs (AMD EPYC, Intel Xeon).", "r²SCAN relaxation, 128 runs (170 atoms): 119 to 1,205 s each on 16 vCPUs (AMD EPYC, Intel Xeon).", "HSE06 single point, 4 runs (170 atoms): 407 to 812 s each on 16 vCPUs (AMD EPYC)."]}